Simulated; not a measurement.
{"formula": "Ti6TaIn", "space_group": "R-3m", "property": "orbital make-up of the electronic states", "method": {"name": "r²SCAN, with Löwdin's projections of the states", "program": "our DFT code", "known_error": "In our tests on 61 crystals, our DFT code and VASP agreed within 0.05 eV on a centre and 1 point on a share nine times in ten, but another choice of orbitals often changes a share by 10 to 60% of itself, and typically moves a centre by 0.1 eV, or by 0.3 for an early metal's d and 0.7 for a metal's p."}, "notes": ["Our DFT code projects the states on free atoms' orbitals, made orthogonal by Löwdin's method, and our own script averages over energy, so counts and shares are approximate.", "A shell's centre is the mean energy of the middle 80% of its filled states, over all its element's atoms, and its marks are the means around their 10% and 90% points. Its count includes its share of the bonds, so a formally empty shell has one too.", "Energies are from the Fermi level, and states are counted down to −17 eV. A shell may have gaps between its marks, so its centre is a mean and needn't be a level. Weight in a distant band can pull a mark far out, and the centre too.", "Densities of states are of both spins, and are converged to about 5%, except beside narrow peaks and in dips. Those at the Fermi level are averaged over about 0.1 eV, so beside a steep edge they take in its tail.", "The rest of the states lies in shells that aren't named, such as most elements' outer s, or in no orbital, as between the atoms. Most metals' empty p shells aren't projected on, so their neighbours' counts and shares take in part of that weight.", "These states are calculated without spin–orbit coupling, which would split In 5p and Ta 5d.", "The remaining notes are on the crystal's structure and ground state.", "r²SCAN can give a metal moments that are too large, or that the real one lacks, and can choose the wrong order."], "caution": "The crystal's structure or ground state is in some doubt; see the notes after the results.", "values": {"filled_shells": {"Ti 3d": {"electrons_per_atom": 2.9, "centre_eV": -1.22, "lower_mark_eV": -2.8, "upper_mark_eV": -0.3}, "Ta 5d": {"electrons_per_atom": 4.2, "centre_eV": -1.38, "lower_mark_eV": -2.6, "upper_mark_eV": -0.4}, "In 5s": {"electrons_per_atom": 1.2, "centre_eV": -6.29, "lower_mark_eV": -7.3, "upper_mark_eV": -3.6}, "In 5p": {"electrons_per_atom": 3.0, "centre_eV": -2.31, "lower_mark_eV": -4.2, "upper_mark_eV": -0.6}}, "states_at_the_fermi_level_per_eV_per_atom": 1.0, "mean_states_per_eV_per_atom_in_ranges_from_the_fermi_level": {"−1.5 to 0 eV": 1.35, "−0.3 to 0 eV": 1.01, "0 to 0.3 eV": 0.93, "0 to 1.5 eV": 1.05}, "shares_at_the_fermi_level_percent": {"Ti 3d": 72, "Ta 5d": 11, "In 5p": 4, "the rest": 13}, "states_at_the_fermi_level_per_eV_per_atom_of_its_element": {"Ti 3d": 0.96, "Ta 5d": 0.88, "In 5s": 0.023, "In 5p": 0.31}}, "structure": {"cell": {"a": 4.697, "c": 22.816}, "sites": [["Ti", "6c", 0, 0, 0.1208], ["Ti", "6c", 0, 0, 0.2497], ["Ti", "6c", 0, 0, 0.3694], ["Ta", "3a", 0, 0, 0], ["In", "3b", 0, 0, 0.5]], "relaxed_in": "r²SCAN", "starting_structure": "a calculated one from the Alexandria database"}, "ground_state": {"method": "r²SCAN", "program": "our DFT code", "energy_above_hull_meV_per_atom": 39, "magnetic_order": "ferrimagnetic", "kind_of_order_is_decided_in_this_method": false}, "notes_on_the_results": {"notes": ["Within 1.5 eV of the Fermi level the density of states, per eV and atom and averaged over about 0.1 eV, is highest (1.69) at −0.60 eV. It stays above half of that from −1.58 to +0.42 eV, which reaches beyond those 1.5 eV. Within 1.5 eV of the Fermi level it is lowest (0.81) at +0.50 eV.", "The remaining notes are on the crystal's structure and ground state.", "The magnetic order is undecided, since the lowest states are too close to rank with confidence."]}, "run_times": {"this_property": ["Our DFT code, r²SCAN single point with density of states (8 atoms, 9×9×9 k-mesh, 16×16×16 k-mesh for the density of states, spin-polarised): 63 s on 16 vCPUs (Intel Xeon)."]}}